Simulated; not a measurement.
{"formula": "Ni2Ga2Al", "space_group": "P-3m1", "property": "phonon-limited electrical resistivity", "method": {"name": "Harmonic phonons and their coupling to the electrons by linear response in r²SCAN, without spin–orbit coupling, and then the Boltzmann equation, whose result our own script scales to the converged plasma energy", "program": "dft", "known_error": "In our tests it gave 0.35 to 1.6 times the measured resistivities of 37 compounds, and typically 0.85 times."}, "notes": ["The mesh of phonons stands for a supercell 12 Å wide. The electrons' smearing of 0.4 eV, with which the phonons were calculated, can hide a weak charge-density wave. For the sums over the Fermi surface, the phonons and their coupling were interpolated onto a much denser mesh.", "The resistivity that is given without an axis is the inverse of the conductivity's mean over directions, the mean free path is a mean too, and the plasma energy a root mean square.", "In our tests on 20 superconductors, λ in r²SCAN was typically 1.5 times the value inferred from experiment."], "caution": "Some of these results are doubtful; see the notes after them.", "values": {"resistivity_300K_microohm_cm": 6.0, "resistivity_by_axis_300K_microohm_cm": {"a": 5.7, "c": 6.7}, "resistivity_rise_300K_percent_per_K": 0.38, "resistivity_77K_microohm_cm": 0.72, "resistivity_of_8nm_wire_along_best_of_three_axes_300K_microohm_cm": 19, "current_weighted_mean_free_path_300K_nm": 24, "drude_lifetime_300K_fs": 26, "electronic_thermal_conductivity_by_wiedemann_franz_300K_W_per_m_K": 120, "plasma_energy_eV": 5.6, "plasma_energy_by_axis_eV": {"a": 5.8, "c": 5.1}, "root_mean_square_fermi_speed_1e6_m_per_s": 0.8, "states_of_both_spins_at_fermi_level_per_eV_per_atom": 0.25, "electron_phonon_coupling_lambda": 0.17, "transport_electron_phonon_coupling": 0.17, "phonon_energy_below_which_half_of_the_transport_coupling_lies_meV": 22, "phonon_energy_below_which_half_of_the_resistivity_at_77K_lies_meV": 20}, "structure": {"cell": {"a": 4.02, "c": 4.823}, "sites": [["Ni", "2d", "1/3", "2/3", 0.1419], ["Ga", "2d", "1/3", "2/3", 0.643], ["Al", "1a", 0, 0, 0]], "relaxed_in": "r²SCAN", "starting_structure": "a calculated one from the Open Quantum Materials Database"}, "ground_state": {"method": "r²SCAN", "program": "dft", "energy_above_hull_meV_per_atom": 0, "magnetic_order": "none"}, "notes_on_the_results": {"notes": ["In μΩ cm, the resistivity is 1207 times the transport coupling, λ_tr, over the square of the plasma energy in eV, times 0.93 for how fully 300 K excites the phonons, and times 0.97 for the rest: the current favours the states that scatter least, and the bands change within kT of the Fermi level. The rise with temperature and the value at 77 K are by Ziman's formula, which at 77 K lay 10 to 80% above the full Boltzmann equation in our tests.", "The wire is a square one along c, the best of three directions at right angles, whose walls scatter every electron diffusely. Wires in other directions may differ: in our two tests on cubic metals, they gave up to 7% more in NiAl, and about twice as much in ReO₃.", "The mean free path isn't scaled to the converged plasma energy, and its convergence with the mesh for the Fermi surface wasn't checked. With an eighth of the points on the mesh for the Fermi surface, the resistivity comes out within 1%, and the wire's differs by under 1%. The full mesh's density of states is within 3% of the converged one. The phonons' own mesh wasn't refined. At q = (0.5, 0, 0) and q = (0.5, 0, 0.5) in the reciprocal axes of the cell that is given, where a distortion would double the primitive cell, the phonons are merely interpolated, so an instability there could be missed."]}, "run_times": {"this_property": ["r²SCAN single point, 2 runs (5 atoms): 3 s (144 k-points) and 6 s (1,470 k-points) on 4 vCPUs (AMD EPYC).", "r²SCAN relaxation (5 atoms, 648 k-points, 4 steps): 8 s on 4 vCPUs (AMD EPYC).", "r²SCAN relaxation (5 atoms, 1,470 k-points, 4 steps): 7 s on 16 vCPUs (Intel Xeon).", "r²SCAN DFPT electron–phonon coupling with its ground state, Boltzmann resistivity and Eliashberg equations (5 atoms, 486 k-points, 18-point q-mesh, 9,216-point fine k- and q-mesh): 20 min on 16 vCPUs (Intel Xeon).", "Together these used 5.3 vCPU-hours."]}}